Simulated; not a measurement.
{"formula": "Na4Cu(P3O9)2·4H2O", "space_group": "P-1", "property": "a calculation that gave no result", "of": {"calculation": "magnetocrystalline anisotropy", "settings": {"functional": "r2SCAN", "self-consistent": false}}, "method": {"name": "magnetocrystalline anisotropy, for the crystal as relaxed in r²SCAN+U (U = 3 eV on Cu)", "program": "dft"}, "notes": ["The remaining notes are on the crystal's structure and ground state.", "In our tests on ten oxides and oxychlorides of divalent Cu, the gap in r²SCAN with a U missed measured ones by 0.4 eV on average, and was from 1.0 too narrow to 0.4 too wide.", "r²SCAN+U can choose the wrong magnetic order, or give one to a crystal that really has none."], "caution": "The crystal's structure or ground state is in some doubt; see the notes after the results.", "structure": {"cell": {"a": 7.038, "b": 7.82, "c": 8.345, "alpha": 85.16, "beta": 77.88, "gamma": 82.32}, "sites": [["Na", "2i", 0.102, 0.3203, 0.5893], ["Na", "2i", 0.3471, 0.422, 0.2022], ["Cu", "1a", 0, 0, 0], ["H", "2i", 0.042, 0.5866, 0.8347], ["H", "2i", 0.0516, 0.3932, 0.892], ["H", "2i", 0.2457, 0.788, 0.8084], ["H", "2i", 0.2622, 0.7525, 0.9917], ["P", "2i", 0.2122, 0.0154, 0.2949], ["P", "2i", 0.3436, 0.7122, 0.488], ["P", "2i", 0.442, 0.2084, 0.8402], ["O", "2i", 0.013, 0.5184, 0.174], ["O", "2i", 0.0708, 0.9343, 0.2213], ["O", "2i", 0.166, 0.7914, 0.9213], ["O", "2i", 0.1746, 0.2001, 0.3296], ["O", "2i", 0.2257, 0.5848, 0.4452], ["O", "2i", 0.236, 0.906, 0.4628], ["O", "2i", 0.2347, 0.1844, 0.9067], ["O", "2i", 0.3998, 0.6993, 0.6504], ["O", "2i", 0.4296, 0.9778, 0.1836], ["O", "2i", 0.4562, 0.2799, 0.6502], ["O", "2i", 0.4617, 0.6785, 0.0734]], "relaxed_in": "r²SCAN+U (U = 3 eV on Cu)", "starting_structure": "a measured one from the Crystallography Open Database"}, "ground_state": {"method": "r²SCAN+U", "program": "dft", "energy_above_hull_meV_per_atom": 24, "magnetic_order": "ferromagnetic", "kind_of_order_is_decided_in_this_method": false}, "notes_on_the_results": {"notes": ["The anisotropy is not settled, since second variation couldn't be solved, and self-consistent runs alone aren't made for an order of so low a symmetry. The finest k-mesh has 36 points, with a smearing of 0.05 eV.", "The remaining notes are on the crystal's structure and ground state.", "The magnetic order is undecided, since the lowest states are too close to rank with confidence. The spins lie 7.0 Å or more apart and hardly couple, so they would be paramagnetic at all but the lowest temperatures."]}, "run_times": {"this_calculation": ["r²SCAN single point with force-theorem magnetic anisotropy, stopped by an error (41 atoms, 36 k-points, spin-polarised): 95 s on 16 vCPUs (AMD EPYC).", "r²SCAN single point (41 atoms, 36 k-points, spin-polarised): 36 s on 16 vCPUs (AMD EPYC).", "pymatgen, Ewald sums of magnetic dipoles: 1 s on 4 vCPUs (AMD EPYC).", "Together these used 35 vCPU-minutes."]}}